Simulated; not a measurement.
{"formula": "AgZn3InS5", "space_group": "P1", "property": "point defect", "of": {"defect": "N on S's site", "site": ["S", "1a", 0.8622, 0.1266, 0.4004]}, "method": {"name": "HSE06 supercell at one k-point, with the atoms held where r²SCAN left them after a search in PBEsol, and corrected for its size", "program": "VASP 6.6.1, with our DFT code for the band gap and the permittivities, and pydefect 0.10.1 for the correction", "known_error": "Only two deep acceptors' levels were checked, which were 0.06 and 0.13 eV deeper than measured; it binds localised holes less deeply than our study in r²SCAN, by up to 2 eV in the widest gaps."}, "notes": ["Only the nearest neighbours are listed, so longer bonds may be left out.", "The remaining notes are on the crystal's structure and ground state.", "r²SCAN puts Cu's and Ag's filled d levels too high, so such a compound's gap is typically 0.6 to 1.1 eV too narrow, and can close."], "caution": "Some of these results are doubtful; see the notes after them.", "values": {"host_band_gap_eV": 2.41, "stable_charges": [1, -1], "further_charges_may_be_stable": true, "transition_levels": [{"charges": "+1/-1", "above_valence_band_eV": 0.25, "below_conduction_band_eV": 2.16}]}, "structure": {"cell": {"a": 6.433, "b": 6.788, "c": 10.397, "alpha": 70.84, "beta": 89.95, "gamma": 89.91}, "sites": [["Ag", "1a", 0, 0, 0], ["Ag", "1a", 0.498, 0.5224, 0.6046], ["Zn", "1a", 0.0013, 0.1942, 0.5921], ["Zn", "1a", 0.4951, 0.9396, 0.7926], ["Zn", "1a", 0.4966, 0.3366, 0.0077], ["Zn", "1a", 0.496, 0.1272, 0.4069], ["Zn", "1a", 0.9893, 0.3921, 0.2111], ["Zn", "1a", 0.9945, 0.8012, 0.4052], ["In", "1a", 0.4966, 0.7371, 0.1987], ["In", "1a", 0.9962, 0.603, 0.803], ["S", "1a", 0.3585, 0.8151, 0.3969], ["S", "1a", 0.3602, 0.1768, 0.5982], ["S", "1a", 0.3605, 0.3867, 0.2072], ["S", "1a", 0.3802, 0.6019, 0.8181], ["S", "1a", 0.3932, 0.0177, 0.9891], ["S", "1a", 0.8579, 0.9498, 0.785], ["S", "1a", 0.8591, 0.3456, 0.0143], ["S", "1a", 0.8622, 0.1266, 0.4004], ["S", "1a", 0.8807, 0.7168, 0.2165], ["S", "1a", 0.8926, 0.5239, 0.596]], "relaxed_in": "r²SCAN", "starting_structure": "a calculated one from the Materials Project"}, "ground_state": {"method": "r²SCAN", "program": "our DFT code", "energy_above_hull_meV_per_atom": 15, "magnetic_order": "none"}, "notes_on_the_results": {"notes": ["Charges from +1 to −1 were calculated, in a supercell of 80 atoms whose images lie 12.2 Å apart. There, at one mean-value k-point, away from Γ, VASP relaxed twelve defect structures with PBEsol, and then, with r²SCAN, the best at each charge that the defect held. A relaxation stops, often at its first step in the second functional, once it is predicted to gain under 4 meV more in the first or 8 meV in the second, and that gain is counted. One that runs out of steps may have up to 50 meV left. The size correction (after Kumagai and Oba) uses a static permittivity of 8.7 to 9.1 by axis. Of three sites it is on the one that is lowest at a charge of −1, by 0.09 and 0.11 eV in PBEsol. Its other charges were started only there, and on another site its levels may differ. Of the ten sites that S has, only three were calculated.", "VASP then ran HSE06 on three of the defect's structures and on the perfect cell, with the atoms held. Those are the states that were stable in r²SCAN or might become so, and the hybrid hasn't tested any other charge. The valence-band top is the perfect cell's highest level, moved by r²SCAN's step from its k-point to the true top, and the gap of 2.4 eV is HSE06's by our DFT code.", "As the Fermi level rises through the gap, the defect's charge goes from +1 to −1. (+1/−1) lies 0.25 eV above the valence-band top and 2.16 eV below the conduction-band bottom. It takes more than one electron at once (negative U), and there the charge 0 lies 0.13 eV higher by a hydrogen-like estimate.", "Counting from the valence-band top, the study from r²SCAN's energies, in the same gap, has (+1/0) at 0.12 eV; (0/−1) at 0.17 eV. That study's energy at a charge of 0 isn't plain r²SCAN's, whose self-interaction tends to spread a carrier. The trapped hole's energy is taken from its orbital, as calculated in the same structure without that carrier.", "At a charge of −1, it has 4 Zn at 1.96 Å, where S had 4 Zn at 2.34 to 2.36 Å. At a charge of +1, it has 1 S at 1.80 Å and 3 Zn at 2.04 Å, where S had 4 Zn at 2.34 to 2.36 Å (of which 1 Zn is now 4.16 Å away), and lies 1.2 Å off the site, and one S atom has moved 1.0 Å towards the defect's site.", "A charge of 0 came out stable in r²SCAN, and here its energy is only an estimate, so the level that skips it may be false.", "HSE06 often makes so wide a gap too narrow, by a few tenths of an eV or, in the widest, by over 2 eV, so levels may lie further from one edge or both than is given, and one just inside the true gap may be missed."]}, "run_times": {"this_property": ["Our DFT code, r²SCAN single point (20 atoms, 24 k-points): 15 s on 4 vCPUs (AMD EPYC).", "Our DFT code, HSE06 single point (20 atoms, 24 k-points): 79 s on 32 vCPUs (AMD EPYC).", "Our DFT code, r²SCAN single point with band energies (20 atoms, 54 k-points, bands at 4 k-points): 31 s on 4 vCPUs (AMD EPYC).", "Our DFT code, r²SCAN DFPT Γ-point phonons, permittivity and Born charges with their ground state (20 atoms, 36 k-points, further k-points of its own for the field's response): 11 s on one H100 GPU.", "pydefect, finite-size charge corrections, 17 runs: 2 to 3 s each on 4 vCPUs, summing to 35 s.", "Its runs, timed or not, include those on the perfect crystal, and the semilocal search for the defect's structures."]}}